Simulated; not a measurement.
{"property": "capture of carriers at a defect's level", "host": "α-quartz SiO₂", "formula": "SiO2", "space_group": "P3_221", "defect": "Al on a site of Si next to a vacancy of O", "symbol": "Al_Si–v_O", "level": "(+1/0)", "method": "Every value is calculated by DFT, and not measured, in our plane-wave PAW DFT code. Each is under its method's name: the screened hybrid HSE06; DD-r²SCAN, which is r²SCAN with a share of 1/ε∞ = 0.417 of unscreened exact exchange; the middle-range hybrid HISS; or plain r²SCAN, whose gap is too narrow. The cell has 144 sites, on r²SCAN's lattice, with one mean-value k-point and smooth cutoffs centred on 510 eV (HSE06 and HISS) and 540 eV (DD-r²SCAN and r²SCAN). Each charge's start came from a search of many sites, shapes and spins in r²SCAN and HSE06, on an earlier build. HSE06 relaxed those starts. To find two states that a downhill path joins, one charge's structure is then given the other charge and relaxed. Each method relaxed both states at those spins, and followed each along the line through the minima, with closed shells kept unpolarised. Lower electronic states were searched for at both minima's structures, and not at the other points. The points take a looser SCF tolerance than the default, which moved a test's energy by under 0.2 meV. Where the carrier leaves its orbital on the defect, the difference of the two curves is extended as a straight line. Levels have Kumagai and Oba's correction (Phys. Rev. B 89, 195205), and count from that method's own band edges. The ions beyond the cell are added, as a second vibration that a point charge displaces, to the relaxation energies, Huang–Rhys factors, light, barriers and cross-sections. Cross-sections follow Alkauskas, Yan and Van de Walle (Phys. Rev. B 90, 075202), on each method's anharmonic curves. All take HSE06's electron–phonon coupling with the bands within 26 meV of the edge, uncorrected for the cell's charge, and a point charge's Sommerfeld factor at HSE06's harmonic mean mass. That analysis is by our own code. There is no spin–orbit coupling, dispersion term, vibrational entropy or narrowing of the gap by vibrations.", "lab_check": {"result": "This kind missed most of the marks that were set before it was compared with measurements. Only its levels passed. The figures are HSE06's, mostly for Si, Ge and GaN, and no gate oxide or silicon nitride was checked.", "levels": "Passed in HSE06 and DD-r²SCAN, and missed in the other two. 55 of 57 were found, and missed by 0.13 eV on average (10% of the gap), and by up to 0.67. DD-r²SCAN's missed by 0.13, HISS's by 0.18 and r²SCAN's by 0.28. Differences within a host missed by 0.14 eV, which is 90% of their mean size, though those over 0.2 eV had the right sign in 93% of pairs. The only three in oxides (Ga₂O₃ and ZnO) were all about 0.4 eV too shallow (34 to 71% of their depth). HSE06's gaps of GaN and AlN are 8% too narrow, and the other hybrids' 5 to 16% too wide. Oxides' gaps may be further off.", "relaxation_energies": "Missed. 20 were too large by 0.17 eV on average (53% of the measured mean), as an offset and not a factor, and the other hybrids' were larger still. In GaN about 0.07 eV of that comes from how the measured ones are defined. Changes within a host were good to 28%, and those over 0.1 eV had the right sign in 96% of pairs. Ten phonon energies were 37% too low, largely as they leave out the ions beyond the cell.", "light": "Missed. All 16 energies were too low, by 0.45 eV on average (17%; DD-r²SCAN's missed by 12% and HISS's by 11%) and by up to 1.3 in ZnO, though changes over 0.2 eV within a host all had the right sign. Ten widths in GaN were within 11% on average, but their order was unreliable.", "cross_sections": "Missed badly. 30 of 44 got a value. The 16 that release under three times their relaxation energy were off by a median factor of 10, and by up to 10⁵. The other 14 were off by a median factor of about 6,000, and by up to 10¹⁰ or more, nearly all too low, as were all 7 at attractive centres.", "barriers": "Missed. The cross-sections' own had a value for only 11, which missed by 0.02 eV on average, or as much as their size. Of the 16 classical barriers on the curves, 8 were under 0.1 eV, and the rest were 0.12 to 2.3 eV. So a high barrier or a small cross-section here doesn't show that the real capture is slow."}, "known_error": "A random sample, of 69 levels of 25 defects, was repeated in HSE06 in a cell about twice as large, at one k-point. In gaps over 2 eV the levels moved by 0.3% of the gap on average, the relaxation energies by 1.5% of their mean and the barriers by 5% of theirs. In narrower gaps those were 1.3%, 7% and 27%, the last mostly in a few cases. Cross-sections typically moved under twofold, but at worst by over 10⁵ (in Ge). By the later, fuller set of those repeats, about one in nine distances between the minima, and one in seven Huang–Rhys factors, moved by 10% or more. Searching 26 crossings in all coordinates changed their barriers by about 20% of their mean, and lowered 5 by over 0.1 eV. In a small cell, VASP's HSE06 repeated 172 sums of the two relaxation energies to 0.3% of their mean in the wider gaps, and to 0.5% in the narrower. In one more it ended in another electronic state, and was 55% higher. A barrier that rests on an extended curve is rough. Searching 61 defects again, with three times the random moves, found a lower state at 7 of their 183 stable charges (4%).", "definitions": "Q is the mass-weighted distance along the straight line from the higher charge's minimum (x = 0) to the lower's (x = 1). A charge's relaxation energy is its energy at the other's structure above its own minimum. Its phonon energy is from the cell's curvature along Q about that minimum, and its Huang–Rhys factor counts the phonons in its relaxation. A barrier on the curves is the least classical energy at which the two states meet, with the carrier at its band's edge. Tunnelling or a crossing off the line can make a real activation energy far lower, and a repulsive centre's field adds to it. Marcus's is (released − λ)²/4λ, for the mean relaxation energy λ, where the two are within twofold. A capture is inverted if it releases more than the final charge's relaxation energy. Light's energies are vertical ones, between the level and that band's edge. They're given where they lie in the gap and both charges keep the carrier on the defect, and don't show that it glows. A width is at half height, for a Gaussian. It takes one vibration along the line for all those in the cell, and so is narrower than they would give wherever soft and stiff ones both take part. A cross-section is for direct capture by many phonons alone, into one final structure, and is the coefficient over √(3kT/m), with the density-of-states mass. It leaves out capture through excited or hydrogen-like states, other vibrations, Auger capture and light, so a real one can be far larger. The carrier is taken to be in its band, though many oxides trap holes by themselves. A host's atom between the sites, with an empty site beside it, has sometimes just swung aside by about 1 Å, with its bonds whole. A small v is a vacancy.", "notes_with_values_in_HSE06_unless_they_name_another_method": ["Some of these results are doubtful; see the notes after them."], "band_gap_eV": {"HSE06": 7.82, "DD-r²SCAN": 10.58, "HISS": 8.97, "r²SCAN": 6.61}, "level_above_valence_band_eV": {"HSE06": 5.78, "DD-r²SCAN": 7.56, "HISS": 6.59, "r²SCAN": 4.79}, "distance_between_the_minima_u½Å": {"HSE06": 4.02, "DD-r²SCAN": 4.13, "HISS": 4.09, "r²SCAN": 4.03}, "longest_move_of_an_atom_Å": {"HSE06": 0.65, "DD-r²SCAN": 0.64, "HISS": 0.64, "r²SCAN": 0.66}, "part_of_each_relaxation_energy_from_ions_beyond_the_cell_eV": 0.33, "states": [{"charge": 1, "net_spin_μB": 0, "structure_in_HSE06": "One Si lies between the sites, with 4 O at 1.58 to 1.81 Å. One Al lies 0.48 Å from a 4-fold site of Si, with 3 O at 1.65 to 1.67 Å. A 2-fold site of O is empty, 3.01 Å from the Si and 2.09 Å from the Al. A 4-fold site of Si is empty, 1.40 Å from the Si and 3.51 Å from the Al. The two empty sites are 1.62 Å apart. Those two atoms are 4.87 Å apart.", "relaxation_energy_eV": {"HSE06": 1.79, "DD-r²SCAN": 1.86, "HISS": 1.85, "r²SCAN": 1.73}, "phonon_energy_meV": {"HSE06": 26, "DD-r²SCAN": 27, "HISS": 27, "r²SCAN": 26}, "Huang_Rhys_factor": {"HSE06": 58.0, "DD-r²SCAN": 60.0, "HISS": 60.0, "r²SCAN": 57.0}}, {"charge": 0, "net_spin_μB": 1, "structure_in_HSE06": "One Si lies between the sites, with 4 O at 1.58 to 1.85 Å. One Al lies on a 4-fold site of Si, with 3 O at 1.75 Å. A 2-fold site of O is empty, 2.99 Å from the Si and 1.44 Å from the Al. A 4-fold site of Si is empty, 1.38 Å from the Si and 2.91 Å from the Al. The two empty sites are 1.62 Å apart. Those two atoms are 4.27 Å apart.", "relaxation_is_a_rough_one_from_an_extended_curve_in": "HSE06, HISS and r²SCAN", "relaxation_energy_eV": {"HSE06": 1.85, "DD-r²SCAN": 2.07, "HISS": 2.08, "r²SCAN": 1.88}, "phonon_energy_meV": {"HSE06": 37, "DD-r²SCAN": 37, "HISS": 37, "r²SCAN": 37}, "Huang_Rhys_factor": {"HSE06": 43.0, "DD-r²SCAN": 49.0, "HISS": 49.0, "r²SCAN": 45.0}}], "electron_capture": {"reaction": "Al_Si–v_O(+1) + e⁻ → Al_Si–v_O(0)", "centre": "attractive", "energy_released_eV": {"HSE06": 2.04, "DD-r²SCAN": 3.02, "HISS": 2.39, "r²SCAN": 1.82}, "barrier_rests_on_an_extended_curve_in": "HSE06, DD-r²SCAN, HISS and r²SCAN", "barrier_on_the_curves_eV": {"HSE06": 0.01, "DD-r²SCAN": "0.1 to 0.2, by where the extension begins", "HISS": 0.01, "r²SCAN": 0.0}, "Marcus's_barrier_eV": {"HSE06": 0.01, "DD-r²SCAN": 0.14, "HISS": 0.02, "r²SCAN": 0.0}, "emitted_light_eV": {"DD-r²SCAN": 0.95}, "its_width_at_0_K_eV": {"DD-r²SCAN": 0.57}, "absorbed_light_that_frees_the_carrier_eV": {"HSE06": 3.83, "DD-r²SCAN": 4.87, "HISS": 4.24, "r²SCAN": 3.55}, "doubts_on_the_cross_section": "A value over 8.7e-14 cm² passes what s-wave scattering allows at 300 K, so it only shows that the capture is very fast.", "direct_multiphonon_cross_section_at_300_K_cm²": {"HSE06": 7.9e-12, "HISS": 6.2e-12, "r²SCAN": 8.2e-12}, "its_range_among_the_hybrids_in_decades": 0.1, "in_HSE06": {"coupling_eV_per_u½Å": 0.13, "coupling_taken_at": "Al_Si–v_O(0)", "Sommerfeld_factor_at_300_K": 25.0, "coefficient_at_300_K_cm³_per_s": 0.00013, "cross_section_cm²": {"150 K": 1.6e-11, "450 K": 5.1e-12}, "its_activation_energy_near_300_K_eV": -0.03}}, "hole_capture": {"reaction": "Al_Si–v_O(0) + h⁺ → Al_Si–v_O(+1)", "centre": "neutral", "energy_released_eV": {"HSE06": 5.78, "DD-r²SCAN": 7.56, "HISS": 6.59, "r²SCAN": 4.79}, "barrier_on_the_curves_eV": {"HSE06": "over 2.5", "DD-r²SCAN": "over 2.5", "HISS": "over 2.5"}, "Marcus's_barrier_eV": {"HSE06": 2.16, "DD-r²SCAN": "over 2.5", "HISS": "over 2.5", "r²SCAN": 1.23}, "emitted_light_eV": {"HSE06": 4.0, "DD-r²SCAN": 5.71, "HISS": 4.73, "r²SCAN": 3.06}, "its_width_at_0_K_eV": {"HSE06": 0.67, "DD-r²SCAN": 0.68, "HISS": 0.68, "r²SCAN": 0.67}, "absorbed_light_that_frees_the_carrier_eV": {"DD-r²SCAN": 9.63}, "doubts_on_the_cross_section": "In HSE06 the capture releases over three times its relaxation energy, where one vibration gives far too little, and other routes usually take over.", "direct_multiphonon_cross_section_at_300_K_cm²": {"HSE06": "under 1e-24", "DD-r²SCAN": "under 1e-24", "HISS": "under 1e-24", "r²SCAN": "under 1e-24"}, "in_HSE06": {"coupling_eV_per_u½Å": 0.019, "coupling_taken_at": "Al_Si–v_O(0)", "Sommerfeld_factor_at_300_K": 1.0}}, "agreement_between_methods": {"the_level_lies": {"in the gap's upper half": "HSE06, DD-r²SCAN, HISS and r²SCAN"}, "the_lower_barrier_on_the_curves_is": {"the electron's": "HSE06, HISS and r²SCAN"}, "the_electron's_capture_is": {"inverted": "HSE06, DD-r²SCAN and HISS", "not inverted": "r²SCAN"}, "the_hole's_capture_is": {"inverted": "HSE06, DD-r²SCAN, HISS and r²SCAN"}, "range_of_λ_among_the_hybrids_as_percent_of_its_mean": 8}, "atoms_in_HSE06": {"orbital_that_takes_the_carrier": "By Löwdin's projections at x = 0.5 and one k-point, which can make like atoms differ, it has 66% on Al1 (mostly p), and 2% on the half of the atoms that is furthest from the defect.", "bonds_and_near_distances_that_change_most_Å_from_+1_to_0": ["Si1–Al1 4.867 → 4.268", "O4–Al1 1.649 → 1.747", "O5–Al1 1.669 → 1.747", "O6–Al1 1.674 → 1.747", "Si1–O7 1.812 → 1.851", "Si2–O6 1.601 → 1.570", "Si3–O5 1.594 → 1.568"], "shortest_distances_between_a_vacancy's_neighbours_Å": ["Si–Al 4.87 → 4.27 (3.06 in the perfect crystal)"], "columns": "atom | place at x = 0, in Å from the defect's middle | move to x = 1, in Å | moments at x = 0 and 1, in μB | Bader charges likewise", "nearest_atoms": ["Si1 | -1.29 1.24 -1.46 | 0.03 -0.02 0.01 | 0.00 0.04 | 3.32 3.32", "Al1 | 1.20 -1.82 1.39 | -0.16 0.59 -0.21 | 0.00 0.63 | 2.57 1.86", "O1 | -1.65 1.87 -0.05 | 0.00 0.03 -0.03 | 0.00 0.01 | -1.67 -1.69", "O2 | -1.65 -0.29 -1.52 | -0.03 0.00 -0.03 | 0.00 0.01 | -1.66 -1.67", "O3 | 0.23 1.43 -1.89 | 0.01 -0.01 -0.05 | 0.00 0.01 | -1.67 -1.68", "O4 | -0.10 -1.80 2.41 | 0.11 -0.07 0.04 | 0.00 0.05 | -1.68 -1.70", "O5 | 2.66 -1.30 2.01 | -0.03 0.06 -0.10 | 0.00 0.04 | -1.68 -1.69", "O6 | 1.13 -2.46 -0.16 | -0.03 0.04 0.05 | 0.00 0.04 | -1.67 -1.69", "O7 | -2.21 2.21 -2.67 | 0.01 0.01 -0.01 | 0.00 0.00 | -1.70 -1.70", "Si2 | 2.08 -3.64 -0.67 | -0.04 0.06 0.09 | 0.00 0.01 | 3.34 3.34", "Si3 | 3.63 -1.81 3.17 | -0.10 0.03 -0.10 | 0.00 0.01 | 3.35 3.34"]}, "curves_in_HSE06": {"columns": "x | Q in u½Å | the cell's energy in eV above its own minimum, of Al_Si–v_O(+1) | of Al_Si–v_O(0). Brackets mark a point that the curve leaves out, as one charge's electrons are changing their state there or before it, and a dash one that wasn't obtained.", "points": ["-1.16 | -4.66 | 2.594 | –", "-0.88 | -3.55 | 1.418 | –", "-0.62 | -2.49 | 0.642 | –", "-0.34 | -1.36 | 0.169 | (1.654)", "0.00 | 0.00 | 0.000 | (1.441)", "0.17 | 0.67 | 0.035 | 1.200", "0.33 | 1.34 | 0.137 | 0.888", "0.50 | 2.01 | 0.312 | 0.558", "0.67 | 2.68 | 0.576 | 0.270", "0.83 | 3.35 | 0.950 | 0.072", "1.00 | 4.02 | 1.453 | 0.000", "1.24 | 4.96 | 2.406 | 0.158", "1.46 | 5.85 | 3.555 | 0.602", "1.70 | 6.81 | 5.029 | 1.386", "1.96 | 7.88 | 6.862 | 2.566"]}, "host_crystal": {"primitive_cell_Å": ["4.9192 0.0000 0.0000", "-2.4596 4.2602 0.0000", "0.0000 0.0000 5.4160"], "supercell_matrix": [[-2, 1, 0], [-2, -3, 0], [2, 1, 2]], "nearest_image_Å": 13, "means_over_directions_in_r²SCAN": {"optical_permittivity": 2.4, "static_permittivity": 4.5, "mean_longitudinal_optical_phonon_meV": 124}, "masses_of_one_band_and_valley_in_HSE06": {"electron": {"density_of_states": 0.49, "harmonic_mean": 0.49}, "hole": {"density_of_states": 4.2, "harmonic_mean": 3.0}}}, "notes_on_the_results": {"notes_with_values_in_HSE06_unless_they_name_another_method": ["This Al_Si–v_O(0) lies 1.57 eV above the lowest that was found at that charge, and so is metastable. The level between the two charges' lowest states is at 4.22 eV from the valence band's edge.", "Al_Si–v_O(0) is never the lowest charge (a negative U), by at least 0.32 eV: +1 and -1 are equal at 3.89 eV from the valence band's edge.", "In HSE06, DD-r²SCAN, HISS and r²SCAN an atom moves by over 0.6 Å, so one straight vibration describes the change only roughly.", "A level that involves a strongly relaxed state can depend on the cell. "]}, "run_times": ["HSE06 relaxation and search for lower electronic states in our DFT code, 4 runs (143 atoms): 19 to 29 s each on one H100.", "HSE06 in our DFT code: both charges' relaxations, the points of both curves, and the searches for lower electronic states (143 atoms): 112 s on one H100.", "HSE06 relaxation of the perfect supercell, and band edges in the primitive cell, in our DFT code (144 atoms): 15 s on one H200.", "HSE06 electron–phonon couplings with the band edges in our DFT code (143 atoms): 108 s on one H100.", "DD-r²SCAN in our DFT code: both charges' relaxations, the points of both curves, and the searches for lower electronic states (143 atoms): 240 s on one H100.", "DD-r²SCAN relaxation of the perfect supercell, and band edges in the primitive cell, in our DFT code (144 atoms): 14 s on one H200.", "HISS in our DFT code: both charges' relaxations, the points of both curves, and the searches for lower electronic states (143 atoms): 154 s on one H100.", "HISS relaxation of the perfect supercell, and band edges in the primitive cell, in our DFT code (144 atoms): 24 s on one H200.", "r²SCAN in our DFT code: both charges' relaxations, the points of both curves, and the searches for lower electronic states (143 atoms): 540 s on 32 vCPUs (AMD EPYC 9755).", "r²SCAN relaxation of the perfect supercell, and band edges in the primitive cell, in our DFT code (144 atoms): 10 s on 32 vCPUs (AMD EPYC)."]}